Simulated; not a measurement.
{"formula": "K6HgSe4", "space_group": "P6_3mc", "property": "electronic permittivity and Born charges", "method": {"name": "HSE06 perturbation theory, with the ions held, on the structure from r²SCAN+rVV10", "program": "dft", "known_error": "In our tests of HSE06 on 19 crystals without moments, the electronic permittivity was typically 2% from the measured one, and at worst 35% too low."}, "notes": ["The indices and the reflectance, at normal incidence, hold well below the gap and above the vibrations, and the polarisability is by Clausius and Mossotti's relation. A single permittivity is a mean over directions, and the single index and the reflectance follow from the mean electronic permittivity. The principal indices are listed lowest first, and the birefringence is their spread.", "Tensors have x along a and y in the plane of a and b, and a Born tensor is that of the atom at its site's listed position, with a row for each direction of the field. An element's sites are numbered in the structure's order.", "The structure's stability wasn't tested in HSE06.", "The values leave out spin–orbit coupling.", "The remaining notes are on the crystal's structure and ground state.", "The gap in r²SCAN+rVV10 is typically 20 to 30% too narrow, by our tests."], "structure": {"cell": {"a": 10.352, "c": 7.795}, "sites": [["K", "6c", 0.1495, 0.8505, 0], ["K", "6c", 0.4754, 0.5246, 0.3227], ["Hg", "2b", "1/3", "2/3", 0.6974], ["Se", "2b", "1/3", "2/3", 0.0481], ["Se", "6c", 0.1893, 0.8107, 0.5937]], "relaxed_in": "r²SCAN+rVV10", "starting_structure": "a calculated one from the Materials Project"}, "values": {"electronic_permittivity": 3.77, "refractive_index": 1.94, "principal_refractive_indices": [1.931, 1.931, 1.962], "birefringence": 0.031, "reflectance_below_the_gap": 0.102, "electronic_polarisability_Å3_per_formula_unit": 41.4, "electronic_permittivity_tensor": [[3.73, 0, 0], [0, 3.73, 0], [0, 0, 3.85]], "born_charges_e": [{"site": "K1", "mean": 1.05, "tensor": [[0.99, 0.18, -0.07], [0.18, 1.19, 0.04], [-0.18, 0.11, 0.99]]}, {"site": "K2", "mean": 1.05, "tensor": [[1.17, -0.29, -0.16], [-0.29, 0.84, 0.09], [-0.03, 0.02, 1.15]]}, {"site": "Hg", "mean": 1.95, "tensor": [[1.9, 0, 0], [0, 1.9, 0], [0, 0, 2.05]]}, {"site": "Se1", "mean": -2.02, "tensor": [[-1.68, 0, 0], [0, -1.68, 0], [0, 0, -2.71]]}, {"site": "Se2", "mean": -2.08, "tensor": [[-2.27, 0.18, -0.26], [0.18, -2.06, 0.15], [-0.24, 0.14, -1.92]]}]}, "ground_state": {"method": "r²SCAN+rVV10", "program": "dft", "energy_above_hull_meV_per_atom": 0, "magnetic_order": "none"}, "run_times": {"this_property": ["HSE06 single point (22 atoms, 12 k-points): 56 s on 16 vCPUs (AMD EPYC).", "HSE06 DFPT permittivity and Born charges with their ground state (22 atoms, 12 k-points, further k-points of its own for the field's response): 4.8 min on 32 vCPUs (AMD EPYC).", "Together these used 2.8 vCPU-hours."]}}